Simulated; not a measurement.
{"material": "amorphous Sn₅₀Zn₅₀ oxide", "family": "amorphous oxide semiconductors", "design": {"base": "Sn", "second": "Zn", "second_percent": 50, "third": null, "third_percent": 0, "fourth": null, "fourth_percent": 0}, "nominal_atomic_percent": {"O": 60.0, "Sn": 20.0, "Zn": 20.0}, "method": "One cell of this glass, which learned potentials quenched from the melt and DFT then relaxed. One cell's values scatter about the glass's. Springs kept the hot anions from pairing. So fast a quench leaves more disorder than a real glass has, and the composition may really crystallise or unmix. VASP then calculated the cells in r²SCAN+rVV10 at one k-point, without spin. A cell counts as relaxed if no force is over 0.15 eV/Å. A learned potential proposes how the ions follow a strain or a field, and directions in which it slides are pinned. That can leave one cell's modulus a fifth too high. The moduli are Voigt's averages, an upper bound. Neighbours are counted within 1.32 times the cation's usual distance to its three nearest anions, and their means are over the cations. The mean bond length averages each kind of bond's median. The formation energy is from the elements' crystals and molecules, whose runs had their own cutoff and k-meshes, with no correction. The electrons' responses are plain r²SCAN's. The spectrum is of independent electrons on a finer mesh, with the empty bands raised by HSE06's shift. Tauc's line is fitted where α is 30,000 to 200,000 per cm, and no gap is given where it ends well below the cells' lowest transitions. The index is at 633 nm, from ε∞ in a finite field, with that spectrum's dispersion.", "check_against_measurements": {"summary": "Against measurements on dense films and bulk glasses of oxides and oxynitrides, this method's mean error, and its root-mean-square error in a change, were: density 1% low and 5% (45 cases); Young's modulus 18% low and 21% (29 cases); index 1% high and 3% (34 cases); dielectric constant κ 3% low and 37% (76 cases); Tauc gap 13% low and 23% (31 cases, and 1 with no value). Over amorphous materials of all sorts, they were 1% high and 2% for 50 bond lengths, and 1% high and 13% for 53 coordination numbers. No formation energy or thermal conductivity was compared.", "properties": {"density": {"bar": "met", "least_change_taken_as_resolved": "12%"}, "Young's modulus": {"bar": "missed, with an error in a change of 21% (23% among films), against a bar of 11% and 64% for predicting no change", "least_change_taken_as_resolved": "26%"}, "refractive index": {"bar": "missed, with an error in a change of 4.1% among films, against a bar of 3.5% and 19% for predicting no change", "least_change_taken_as_resolved": "7%"}, "dielectric constant κ": {"bar": "missed, with an error in a change of 37% (45% among films), against a bar of 15% and 90% for predicting no change", "least_change_taken_as_resolved": "57%"}, "mean bond length": {"bar": "missed, with an error in a change of 2.7% among films, against a bar of 2% and 22% for predicting no change", "least_change_taken_as_resolved": "4%"}, "mean coordination number": {"bar": "missed, with an error in a change of 13% (15% among films), against a bar of 10% and 69% for predicting no change", "least_change_taken_as_resolved": "17%"}}}, "atoms_in_the_cell": {"O": 60, "Sn": 20, "Zn": 20}, "density_g_per_cm3": 6.248, "youngs_modulus_gpa": 125.992, "mean_coordination": 5.3, "mean_bond_length_angstrom": 2.049, "formation_energy_ev_per_atom": -1.712, "bulk_modulus_gpa": 115.637, "shear_modulus_gpa": 47.782, "failures": [], "structure_from_the_learned_potential": {"cubic_cell_side_angstrom": 10.735, "positions_angstrom": {"O": [[8.894, 0.574, 6.339], [0.698, 3.85, 7.439], [3.313, 5.722, 3.86], [5.2, 2.477, 2.294], [6.727, 3.265, 10.355], [2.851, 2.847, 4.033], [0.949, 6.742, 9.905], [8.9, 7.441, 9.576], [3.507, 5.976, 9.584], [7.804, 5.855, 1.4], [4.897, 0.483, 0.235], [1.304, 3.774, 9.971], [2.309, 1.649, 0.872], [6.684, 9.558, 6.081], [10.083, 2.339, 0.211], [6.274, 0.988, 8.27], [8.135, 2.908, 2.542], [8.616, 2.685, 8.269], [8.19, 5.448, 4.293], [2.42, 4.548, 1.813], [4.388, 7.717, 1.036], [2.483, 10.456, 2.65], [9.562, 7.789, 1.407], [7.715, 8.526, 3.557], [10.414, 9.648, 4.31], [8.43, 10.098, 9.013], [5.456, 6.259, 6.383], [8.007, 5.518, 7.262], [9.35, 4.7, 9.667], [9.205, 8.689, 6.535], [6.823, 8.615, 0.734], [10.45, 10.338, 1.221], [2.725, 5.203, 6.546], [0.409, 1.099, 8.404], [0.927, 9.668, 7.036], [6.256, 3.579, 7.314], [7.761, 0.383, 0.847], [4.537, 8.296, 4.416], [0.485, 4.507, 4.382], [5.911, 1.348, 5.531], [5.312, 8.696, 8.898], [3.218, 7.655, 7.403], [5.714, 4.011, 4.278], [3.195, 10.561, 5.536], [8.127, 0.546, 3.55], [10.452, 7.079, 3.832], [3.025, 2.539, 6.913], [0.117, 2.201, 2.752], [5.248, 5.015, 1.441], [0.914, 1.654, 5.481], [1.758, 7.561, 2.009], [4.029, 3.085, 9.313], [10.63, 5.131, 1.658], [0.196, 6.773, 6.965], [6.198, 5.846, 9.611], [2.577, 9.187, 10.364], [3.301, 0.371, 8.388], [1.997, 7.651, 4.713], [5.498, 0.038, 3.245], [7.977, 3.046, 5.247]], "Sn": [[6.621, 2.099, 3.767], [9.315, 1.246, 1.762], [0.33, 8.197, 5.62], [6.118, 6.755, 0.69], [9.916, 10.346, 7.793], [1.745, 3.58, 5.665], [1.308, 5.885, 3.14], [8.637, 6.851, 2.999], [4.092, 4.062, 3.004], [5.045, 10.146, 5.105], [10.469, 2.995, 8.979], [0.999, 3.232, 1.144], [6.83, 4.91, 5.722], [8.438, 9.826, 4.965], [7.455, 1.878, 6.852], [3.676, 6.791, 5.583], [9.944, 6.252, 0.056], [7.505, 4.379, 8.862], [2.017, 0.746, 6.901], [2.604, 7.241, 0.165]], "Zn": [[6.593, 1.302, 10.277], [2.997, 8.727, 3.297], [6.921, 9.901, 2.238], [7.048, 3.959, 1.382], [0.07, 8.9, 2.504], [1.61, 10.519, 0.768], [4.073, 0.844, 2.018], [9.443, 3.741, 4.018], [3.357, 9.227, 8.472], [1.652, 1.167, 3.735], [9.183, 6.964, 7.738], [2.55, 3.999, 8.425], [8.647, 9.115, 10.712], [4.669, 4.451, 10.377], [6.685, 9.748, 8.08], [3.404, 1.408, 10.03], [4.983, 6.823, 8.29], [4.748, 2.189, 7.697], [4.968, 9.359, 10.719], [1.729, 6.406, 8.009]]}}, "structure_relaxed_by_dft": {"cubic_cell_side_angstrom": 10.725, "positions_angstrom": {"O": [[8.897, 0.57, 6.334], [0.688, 3.835, 7.419], [3.301, 5.709, 3.864], [5.189, 2.476, 2.291], [6.715, 3.269, 10.347], [2.835, 2.845, 4.005], [0.938, 6.74, 9.908], [8.885, 7.457, 9.581], [3.5, 5.955, 9.575], [7.823, 5.861, 1.381], [4.885, 0.486, 0.243], [1.312, 3.78, 9.961], [2.304, 1.644, 0.871], [6.683, 9.545, 6.08], [10.074, 2.344, 0.205], [6.27, 0.981, 8.262], [8.127, 2.909, 2.542], [8.609, 2.68, 8.267], [8.144, 5.443, 4.262], [2.431, 4.559, 1.794], [4.388, 7.7, 1.03], [2.449, 10.427, 2.641], [9.578, 7.791, 1.424], [7.698, 8.524, 3.556], [10.411, 9.635, 4.3], [8.428, 10.106, 9.011], [5.454, 6.256, 6.372], [8.002, 5.516, 7.251], [9.34, 4.701, 9.663], [9.19, 8.676, 6.525], [6.825, 8.614, 0.736], [10.427, 10.332, 1.196], [2.721, 5.194, 6.546], [0.412, 1.098, 8.394], [0.927, 9.648, 7.027], [6.255, 3.572, 7.308], [7.75, 0.386, 0.839], [4.54, 8.278, 4.419], [0.483, 4.496, 4.378], [5.91, 1.337, 5.526], [5.315, 8.672, 8.898], [3.214, 7.652, 7.39], [5.69, 3.999, 4.293], [3.188, 10.535, 5.528], [8.11, 0.551, 3.545], [10.433, 7.044, 3.864], [3.029, 2.523, 6.886], [0.115, 2.198, 2.746], [5.261, 5.024, 1.451], [0.906, 1.641, 5.471], [1.754, 7.556, 2.016], [4.037, 3.082, 9.299], [10.624, 5.122, 1.664], [0.184, 6.754, 6.966], [6.203, 5.841, 9.594], [2.565, 9.167, 10.344], [3.3, 0.368, 8.378], [1.996, 7.643, 4.715], [5.468, 0.034, 3.241], [7.973, 3.045, 5.245]], "Sn": [[6.607, 2.104, 3.761], [9.302, 1.256, 1.752], [0.325, 8.176, 5.618], [6.13, 6.756, 0.673], [9.912, 10.329, 7.789], [1.742, 3.567, 5.658], [1.305, 5.88, 3.143], [8.633, 6.86, 3.002], [4.092, 4.066, 2.994], [5.043, 10.131, 5.105], [10.465, 2.995, 8.969], [1.003, 3.237, 1.142], [6.821, 4.902, 5.719], [8.436, 9.821, 4.953], [7.456, 1.87, 6.846], [3.671, 6.779, 5.581], [9.919, 6.256, 0.065], [7.502, 4.374, 8.85], [2.013, 0.736, 6.89], [2.601, 7.221, 0.174]], "Zn": [[6.576, 1.306, 10.264], [2.999, 8.717, 3.302], [6.9, 9.902, 2.232], [7.062, 3.971, 1.377], [0.107, 8.91, 2.498], [1.604, 10.501, 0.745], [4.043, 0.851, 2.02], [9.43, 3.742, 4.009], [3.368, 9.215, 8.459], [1.631, 1.147, 3.725], [9.156, 6.973, 7.741], [2.561, 4.01, 8.411], [8.662, 9.146, 0.001], [4.683, 4.429, 10.381], [6.686, 9.726, 8.085], [3.401, 1.412, 10.014], [4.972, 6.802, 8.28], [4.746, 2.177, 7.678], [4.965, 9.355, 10.715], [1.715, 6.416, 8.018]]}}, "run_times": ["melt and quench on the learned potential PET-MAD-S 1.6 (with VASP's single points, to correct its pressure), 6 runs (100 atoms): 2,689 to 5,855 s each on 16 vCPUs (AMD EPYC).", "r²SCAN+rVV10 relaxation in VASP, 6 runs (100 atoms): 730 to 8,000 s each on 16 vCPUs (AMD EPYC, Intel Xeon).", "r²SCAN response to a field in VASP, 4 runs (100 atoms): 1,314 to 4,286 s each on 16 vCPUs (AMD EPYC, Intel Xeon).", "r²SCAN+rVV10 force constants in VASP, 4 runs (100 atoms): 1,707 to 2,244 s each on 16 vCPUs (AMD EPYC).", "r²SCAN+rVV10 elastic constants in VASP, 6 runs (100 atoms): 2,342 to 3,672 s each on 16 vCPUs (AMD EPYC).", "HSE06 levels in VASP, 4 runs (100 atoms): 253 to 448 s each on 16 vCPUs (AMD EPYC).", "r²SCAN optical spectrum in VASP, 4 runs (100 atoms): 1,374 to 2,461 s each on 16 vCPUs (AMD EPYC, Intel Xeon)."]}